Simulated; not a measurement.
{"formula": "BAs", "space_group": "F-43m", "property": "the electronic and static permittivities, Born charges and optical vibrations at Γ", "method": {"name": "the dielectric response, starting from the crystal as relaxed in r²SCAN", "program": "our DFT code", "run_in": "r²SCAN", "as_run": ["Our DFT code calculated the response to a field and the vibrations at Γ by perturbation theory in r²SCAN, for the relaxed crystal. The k-mesh may be coarse for the vibrations. It wasn't refined further, since a small error in their forces would change the static permittivity by under 4%."], "by_quantity": ["birefringence: r²SCAN, of the electrons alone, at long wavelengths; in size", "refractive index: r²SCAN, of the electrons alone, at long wavelengths"], "in_general": "Perturbation theory gives the electronic permittivity and, except in most magnets, the Born charges. Where it can't take the ground state's functional, another stands in. Harmonic vibrations give the ions' part. Against measurements, r²SCAN's electronic permittivity was typically 5% off (HSE06's 2%), at worst 31% high or 66% low, and the top frequency 3%. Across 120 crystals, r²SCAN's static permittivity was typically 4% off below 20, and 21% above. Our DFT code gives the electrons' response and force constants. A repeat uses VASP. Our own scripts take slopes where runs give only forces or Berry phases, impose symmetry and sum rules, find the modes, and apply Gonze and Lee's formulas."}, "notes": ["Our DFT code calculated the response to a field and the vibrations at Γ by perturbation theory in r²SCAN, for the relaxed crystal. The k-mesh may be coarse for the vibrations. It wasn't refined further, since a small error in their forces would change the static permittivity by under 4%."], "values": {"electronic_permittivity": 9.32, "static_permittivity": 9.4, "refractive_index": 3.053, "birefringence": 0, "lowest_optical_vibration_at_Γ_in_cm⁻¹": 698, "highest_vibration_at_Γ_without_the_longitudinal_shift_in_cm⁻¹": 698, "highest_vibration_at_Γ_with_the_longitudinal_shift_in_cm⁻¹": 700}, "structure": {"cell": {"a": 4.784}, "sites": [["B", "4a", 0, 0, 0], ["As", "4c", 0.25, 0.25, 0.25]], "relaxed_in": "r²SCAN", "starting_structure": "a measured one from the Crystallography Open Database"}, "notes_on_the_results": {"notes": ["Electronic permittivity ε∞, with the ions held: 9.32. Well below the gap and above the vibrations, the mean gives a refractive index of 3.053.", "Born charges in e, as means over directions: B −0.37, As +0.37.", "Static permittivity, with the ions free and the cell held: 9.37. The ions' part comes from the vibration at 698 cm⁻¹, whose kinetic energy is 87% B and 13% As.", "Optical vibrations at Γ, without the longitudinal shift, in cm⁻¹: 698* (×3). Those marked * are infrared-active. With the field that a long polar wave brings, the highest frequency in any direction is 700 cm⁻¹."]}, "run_times": {"this_calculation": ["Our DFT code, r²SCAN DFPT Γ-point phonons, permittivity and Born charges with their ground state (2 atoms, 7×7×7 k-mesh, 8×8×8 k-mesh for the field's response in a reduced basis): 17 s on 4 vCPUs (Intel Xeon)."]}}